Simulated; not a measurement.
{"formula": "Ag2GeTeO6", "space_group": "R3", "property": "electronic permittivity and Born charges", "method": {"name": "HSE06 perturbation theory, with the ions held, on the structure from r²SCAN", "program": "dft", "known_error": "In our tests of HSE06 on 19 crystals without moments, the electronic permittivity was typically 2% from the measured one, and at worst 35% too low."}, "notes": ["The indices and the reflectance, at normal incidence, hold well below the gap and above the vibrations, and the polarisability is by Clausius and Mossotti's relation. A single permittivity is a mean over directions, and the single index and the reflectance follow from the mean electronic permittivity. The principal indices are listed lowest first, and the birefringence is their spread.", "Tensors have x along a and y in the plane of a and b, and a Born tensor is that of the atom at its site's listed position, with a row for each direction of the field. An element's sites are numbered in the structure's order.", "The structure's stability wasn't tested in HSE06.", "The values leave out spin–orbit coupling.", "The remaining notes are on the crystal's structure and ground state.", "r²SCAN puts Cu's and Ag's filled d levels too high, so such a compound's gap is typically 0.8 to 1.5 eV too narrow, and can close."], "caution": "Some of these results are doubtful; see the notes after them.", "structure": {"cell": {"a": 5.115, "c": 17.043}, "sites": [["Ag", "3a", 0, 0, 0], ["Ag", "3a", 0, 0, 0.2862], ["Ge", "3a", 0, 0, 0.4788], ["Te", "3a", 0, 0, 0.8062], ["O", "9b", 0.0096, 0.3891, 0.0786], ["O", "9b", 0.0504, 0.7169, 0.5388]], "relaxed_in": "r²SCAN", "starting_structure": "a calculated one, made by putting other elements into a structure from the Materials Project or the Crystallography Open Database and relaxing it with the learned potential PET-OMat"}, "values": {"electronic_permittivity": 3.94, "refractive_index": 1.98, "principal_refractive_indices": [1.969, 1.992, 1.992], "birefringence": 0.023, "reflectance_below_the_gap": 0.109, "electronic_polarisability_Å3_per_formula_unit": 15.2, "electronic_permittivity_tensor": [[3.97, 0, 0], [0, 3.97, 0], [0, 0, 3.88]], "born_charges_e": [{"site": "Ag1", "mean": 1.44, "tensor": [[1.27, -0.01, 0], [0.01, 1.27, 0], [0, 0, 1.79]]}, {"site": "Ag2", "mean": 1.46, "tensor": [[1.28, 0.05, 0], [-0.05, 1.28, 0], [0, 0, 1.82]]}, {"site": "Ge", "mean": 3.92, "tensor": [[4.47, -0.05, 0], [0.05, 4.47, 0], [0, 0, 2.81]]}, {"site": "Te", "mean": 4.86, "tensor": [[5.28, -0.08, 0], [0.08, 5.28, 0], [0, 0, 4.02]]}, {"site": "O1", "mean": -1.95, "tensor": [[-2.32, -0.43, 0.27], [-0.38, -1.81, -0.24], [0.34, -0.24, -1.71]]}, {"site": "O2", "mean": -1.95, "tensor": [[-2.29, 0.46, 0.05], [0.35, -1.79, 0.36], [0.13, 0.36, -1.77]]}]}, "ground_state": {"method": "r²SCAN", "program": "dft", "energy_above_hull_meV_per_atom": 0, "magnetic_order": "none"}, "notes_on_the_results": {"notes": ["Where the gap without exact exchange is narrow or closed, as it is here, HSE06's electronic permittivity can be far off."]}, "run_times": {"this_property": ["HSE06 single point (10 atoms, 81 k-points): 16 s on 16 vCPUs (AMD EPYC).", "HSE06 DFPT permittivity and Born charges with their ground state (10 atoms, 81 k-points, further k-points of its own for the field's response): 66 s on 16 vCPUs (AMD EPYC).", "Together these used 22 vCPU-minutes."]}}